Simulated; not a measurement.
{"formula": "InN", "space_group": "Fm-3m", "property": "Seebeck coefficient against doping and temperature", "of": {"carriers": "electrons"}, "method": {"name": "Boltzmann equation at a constant relaxation time, on HSE06's bands with spin–orbit coupling, as our own script fitted them to its levels and r²SCAN's", "program": "The DFT code and BoltzTraP2 26.3.1", "known_error": "In our tests on 16 doped crystals with gaps under 1 eV in r²SCAN, it missed 66 measured coefficients by 20 μV/K in the median, and nine in ten by under 70."}, "notes": ["BoltzTraP2 interpolated the bands from 490 k-points that symmetry leaves distinct, and misses further points near the edges by about 1 meV.", "Each mass is that of one parabolic band with as many electrons and the same conductivity or Seebeck coefficient. Those are of the electrons alone, and count the undoped crystal's own among them.", "While one sign of carrier conducts, the coefficient depends on how the relaxation time changes with energy, and not on its length. The second set of values has scattering in proportion to the density of states, which in doped crystals missed measurements by more, nearly always falling short, and sometimes had the wrong sign.", "The highest power factor is sought among the dopings of 10¹⁷ to 10²¹ per cm³ that give the coefficient the carriers' own sign, and leave the Fermi level within 0.5 eV of the gap.", "Doping only moves the Fermi level in the static crystal's bands, which is crude at 10²¹ per cm³. Phonon drag and polarons are left out, and whether the crystal can be so doped or so heated isn't calculated.", "The remaining notes are on the crystal's structure and ground state.", "A real form can lie above another if it is made at high pressure or temperature. DFT can also misrank two forms, as r²SCAN puts rutile above anatase, and hcp Co above bcc."], "caution": "Some of these results are doubtful; see the notes after them.", "values": {"net_doping_per_cm3": [1e+18, 1e+19, 1e+20, 1e+21], "seebeck_coefficient_microvolt_per_K": {"300 K": [-210, -68, null, null], "600 K": [-297, -125, null, null], "900 K": [-332, -170, null, null]}, "seebeck_coefficient_with_scattering_by_density_of_states_microvolt_per_K": {"300 K": [-164, -40, null, null], "600 K": [-245, -81, null, null], "900 K": [-290, -117, null, null]}, "conductivity_over_relaxation_time_1e18_per_ohm_m_s": {"300 K": [0.26, 2.3, null, null], "600 K": [0.24, 2.3, null, null], "900 K": [0.24, 2.2, null, null]}, "undoped_seebeck_coefficient_microvolt_per_K": {"600 K": -387, "900 K": -213}, "undoped_seebeck_coefficient_with_scattering_by_density_of_states_microvolt_per_K": {"600 K": -672, "900 K": -413}, "undoped_conductivity_over_relaxation_time_1e18_per_ohm_m_s": {"600 K": 0.0019, "900 K": 0.069}, "undoped_carriers_of_each_sign_per_cm3": {"600 K": 6500000000000000.0, "900 K": 2.5e+17}, "fermi_level_above_the_conduction_band_bottom_eV": {"300 K": [0.01, 0.15, null, null], "600 K": [-0.04, 0.13, null, null], "900 K": [-0.11, 0.1, null, null]}, "conductivity_mass_in_electron_masses": {"300 K": [0.11, 0.12, null, null], "600 K": [0.12, 0.12, null, null], "900 K": [0.12, 0.13, null, null]}, "seebeck_mass_in_electron_masses": {"300 K": [0.1, 0.11, null, null], "600 K": [0.11, 0.11, null, null], "900 K": [0.11, 0.11, null, null]}, "highest_power_factor_over_relaxation_time_1e10_W_per_m_K2_s": {"300 K": 1.3, "600 K": 3.6, "900 K": 6.5}, "doping_at_that_power_factor_per_cm3": {"300 K": 3e+18, "600 K": 9e+18, "900 K": 2e+19}, "seebeck_coefficient_at_that_power_factor_microvolt_per_K": {"300 K": -136, "600 K": -135, "900 K": -130}, "gap_of_these_bands_eV": 0.96}, "structure": {"cell": {"a": 4.655}, "sites": [["In", "4a", 0, 0, 0], ["N", "4b", 0.5, 0.5, 0.5]], "relaxed_in": "r²SCAN", "starting_structure": "a calculated one from the Materials Project"}, "ground_state": {"method": "r²SCAN", "program": "dft", "energy_above_hull_meV_per_atom": 169, "magnetic_order": "none"}, "notes_on_the_results": {"notes": ["The bands are r²SCAN's, corrected by a fit to HSE06's own levels at 68 k-points. Near the edges the fit misses a point that is left out of it by about 2 meV, on average.", "The bands have a gap of 0.96 eV, against a gap of 0.41 eV in r²SCAN with spin–orbit coupling.", "Within 0.3 eV of their bottom, the conduction bands have minima at Γ (one valley).", "The undoped crystal's own electrons and holes change the coefficient by 10 μV/K or more up to 10¹⁸ per cm³ at 900 K, and the second set's often at heavier doping and lower temperature too. Those values hang on the gap, and on giving electrons and holes the same relaxation time.", "The undoped values hang on the gap, and the coefficient above all on the assumption that electrons and holes have the same relaxation time. At 600 K they hold only for a perfect crystal, since a real one's defects can outnumber so few carriers. At 600 K the coefficient can be tens of μV/K off, since the sums count no state over 18 kT from the Fermi level. At 300 K the gap is too wide for the sums to give them.", "A null Seebeck coefficient at one doping is where the Fermi level would lie over 0.5 eV beyond the gap, which wasn't calculated.", "The remaining notes are on the crystal's structure and ground state.", "The crystal lies 169 meV per atom above another structure of this formula, a measured one (COD 1010169) in space group P6_3mc.", "In r²SCAN, a gap as narrow as this crystal's is often half the real one, or less."]}, "run_times": {"this_property": ["r²SCAN+SOC single point with band energies, 8 runs (2 atoms, 9×9×9 k-mesh): from 2 s (bands at 12 k-points) to 7 s (bands at 253 k-points) on 4 vCPUs, summing to 33 s.", "Gaussian-process model of a hybrid's correction to the bands, 3 runs: 2 s each on 4 vCPUs (AMD EPYC), summing to 6 s.", "HSE06+SOC single point with band energies, 2 runs (2 atoms, 7×7×7 k-mesh, light settings): 5 s (bands at 20 k-points) and 11 s (bands at 28 k-points) on 16 vCPUs (Intel Xeon).", "BoltzTraP2, band interpolation and Boltzmann transport (2 atoms, 4 bands, 490 irreducible k-points): 48 s on 4 vCPUs (AMD EPYC).", "BoltzTraP2, band interpolation and search for valleys (2 atoms, 4 bands, 490 irreducible k-points): 50 s on 4 vCPUs (AMD EPYC).", "Together these used 13 vCPU-minutes."]}}